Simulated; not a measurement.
{"formula": "Cu2HgO4", "space_group": "I4_1/a", "property": "doping limits", "method": {"name": "r²SCAN supercells of the charged native defects, at one k-point, corrected for their size, and set against HSE06's band edges", "program": "VASP 6.6.1, with our DFT code for the band edges and the permittivity, and pydefect 0.10.1 for the correction", "known_error": "Where two crystals' limits differed by 0.75 eV or more, the one with the lower value had reached the higher measured carrier density in 26 of 26 p-type pairs, mostly against three oxides, and 36 of 47 n-type ones, and in wide gaps the limits can be too hopeful by 0.7 eV or more."}, "notes": ["A limit is the Fermi level at which the first of these native defects costs nothing, and says nothing of whether a dopant dissolves or is shallow."], "caution": "The crystal's structure or ground state is in some doubt; see the notes after the results.", "values": {"host_band_gap_eV": 1.61, "p_type_limit_above_valence_band_eV": 0.09, "n_type_limit_below_conduction_band_eV": -0.98, "growth_for_these_limits": "the one that needs the least gas"}, "structure": {"origin_choice": 2, "cell": {"a": 5.762, "c": 9.348}, "sites": [["Cu", "8c", 0, 0, 0], ["Hg", "4b", 0, 0.25, 0.625], ["O", "16f", 0.1367, 0.0211, 0.824]], "relaxed_in": "r²SCAN", "starting_structure": "a calculated one, made by putting other elements into a structure from the Materials Project or the Crystallography Open Database and relaxing it with the learned potential PET-OMat"}, "ground_state": {"method": "r²SCAN", "program": "our DFT code", "energy_above_hull_meV_per_atom": 0, "magnetic_order": "none"}, "notes_on_the_results": {"notes": ["The limits are from vacancies of Cu, Hg and O; interstitial Cu, Hg and O; the antisites O on Cu, O on Hg, Cu on O, Cu on Hg, Hg on O and Hg on Cu. Net charges are in brackets, with any spin. With its electrons paired, each is taken at its usual charges, or, if it has none, at growing charges of both signs, up to one that is too great for it, and beyond 4 only as far as its ions' full charges lead. Unpaired electrons are tried where one of those states has a level for them. A listed state needn't be the defect's stable one anywhere in the gap, and at a high charge may include carriers that the host traps beside it. The supercell has 84 atoms, and its images lie 10.2 Å apart. There, at one mean-value k-point, away from Γ, VASP relaxed 63 defect structures with PBEsol, and then, with r²SCAN, each defect's best at each charge that it held. A relaxation stops, often at its first step in the second functional, once it is predicted to gain under 4 meV more in the first or 8 meV in the second, and that gain is counted. One that runs out of steps may have up to 50 meV left. The size correction (after Kumagai and Oba) uses a static permittivity of 14.0 to 18.8 by axis, from our DFT code's perturbation theory with r²SCAN. That functional gives this crystal a direct gap of only 0.51 eV, so the permittivity is a rough one, from a coarse k-mesh that avoids the points of high symmetry.", "Aligned by the mean electrostatic potential, HSE06's valence-band top lies 0.87 eV below r²SCAN's, and its conduction-band bottom 0.34 eV above r²SCAN's, whose gap is 0.39 eV with the supercell's settings. These values leave out spin–orbit coupling, which narrows the ground state's gap by 0.02 eV. The chemical potentials are bounded by the crystal's competing phases, calculated in our DFT code with r²SCAN at 0 K, and by O₂ at 1000 K and 1 bar, with free energies from CODATA and the NIST-JANAF tables. Any lower form of its own formula is ignored.", "p-type limit: 0.09 eV, counted from the valence-band top into the gap. With the Fermi level there, the O vacancy (2+) costs nothing. By HSE06's edges that is too near the edge to tell whether p-type doping is hindered. This is with chemical potentials, counted from the elements at 0 K, of −1.52 eV for Cu, −0.78 eV for Hg and −0.03 eV for O, in equilibrium with solid Cu₃O₄ (structure by analogy) and solid HgO from the Materials Project. By these energies the crystal can't form from O₂ at 1000 K and 1 bar (−1.10 eV for O), so the growth that needs the least of that gas is taken, whether or not it is the best. For p-type doping it is usually the worst. The limit depends on how stable solid Cu₃O₄ really is, for which only a predicted structure was used.", "In that growth, with the Fermi level at the valence-band top, the formation energies, in the order in which the donors would pin it, are −0.17 eV for the O vacancy (2+), 0.34 eV for the O vacancy (+, spin 1/2), 1.47 eV for Cu on O (3+), 1.15 eV for interstitial Hg (2+), 0.68 eV for Cu on Hg (+), 0.83 eV for interstitial Cu (+), 1.84 eV for Hg on O (2+), 1.97 eV for Cu on O (2+, spin 1/2), 2.77 eV for Hg on O (+, spin 1/2) and 2.81 eV for Cu on O (+). Around the O vacancy (2+), its 2 nearest Cu (at first 1.83 Å away) move about 0.05 Å outwards.", "n-type limit: −0.98 eV, counted from the conduction-band bottom into the gap, and so inside the band. Only with the Fermi level there would the Hg vacancy (2−) cost nothing. This is in the same growth. The limit depends on how stable solid Cu₃O₄ really is, for which only a predicted structure was used.", "In that growth, with the Fermi level at the conduction-band bottom, the formation energies, in the order in which the acceptors would pin it, are 1.96 eV for the Hg vacancy (2−), 3.25 eV for the Cu vacancy (3−), 3.14 eV for the Cu vacancy (2−, spin 1/2), 3.25 eV for O on Hg (2−), 2.18 eV for Hg on Cu (−), 2.80 eV for O on Cu (−), 3.16 eV for O on Hg (−, spin 1/2), 3.28 eV for the Hg vacancy (−, spin 1/2) and 3.37 eV for the Cu vacancy (−, spin 1). Where a defect costs more at a greater charge, by these energies it never takes that charge with the Fermi level in the gap. Around the Hg vacancy (2−), its 8 nearest O (at first 2.41 to 2.52 Å away) move about 0.1 Å outwards.", "Interstitial Cu (3+), interstitial Cu (2+), O on Cu (+), O on Hg (2+), O on Hg (+), Cu on O (5+), Cu on O (4+), Hg on O (4+) and Hg on O (3+) are left out, since each doesn't hold that charge here, and takes electrons from the valence band or from distant atoms. Interstitial O (2−), interstitial O (−), O on Cu (3−), O on Cu (2−), O on Hg (4−), O on Hg (3−), Cu on O (−), Hg on O (2−) and Hg on O (−) are left out, since each doesn't hold that charge here, and gives electrons to the conduction band or to distant atoms. Whether a defect holds a charge was tested only in PBEsol or r²SCAN, so a state that is left out might be held with the Fermi level between r²SCAN's band edge and HSE06's. Both limits lie beyond r²SCAN's own band edges, so such a state could pin the Fermi level sooner. A hole or an electron in a wide orbital that is made of a band's own states is taken to move with that band's edge from r²SCAN to HSE06. The formation energies above include that change, which is 0.87 eV for the Hg vacancy (−, spin 1/2) and 0.67 eV for Hg on Cu (−). Far inside a band, a charge state that wasn't calculated can form first. So may one that the defect doesn't hold at the band's edge. Such a limit can therefore be too hopeful, by up to about 1 eV.", "The remaining notes are on the crystal's structure and ground state.", "Learned potentials relaxed some other structures of this formula and put them higher, and DFT didn't calculate them, so one may still be lower.", "In r²SCAN, a gap as narrow as this crystal's is often half the real one, or less."]}, "run_times": {"this_property": ["Our DFT code, r²SCAN single point (14 atoms, 4×4×4 k-mesh): 6 s on 4 vCPUs (Intel Xeon).", "Our DFT code, HSE06 single point with band energies (14 atoms, 5×5×5 k-mesh, bands at 1 k-point): 1.8 min on 16 vCPUs (Intel Xeon).", "Our DFT code, r²SCAN single point with band energies (14 atoms, 5×5×5 k-mesh, bands at 4 k-points): 6 s on 4 vCPUs (Intel Xeon).", "Our DFT code, r²SCAN DFPT permittivity and Born charges with their ground state (14 atoms, 4×4×4 k-mesh): 4.7 min on 16 vCPUs (Intel Xeon).", "Our DFT code, r²SCAN DFPT Γ-point phonons with their ground state (14 atoms, 4×4×4 k-mesh): 16 min on 16 vCPUs (Intel Xeon).", "pydefect, finite-size charge corrections, 83 runs: 2 to 4 s each on 4 vCPUs, summing to 3.2 min.", "Its runs, timed or not, include those on the perfect crystal, and any on an element, but not those behind its hull of competing phases."]}}